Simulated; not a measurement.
{"material": "amorphous GaScO₃ on InAs", "family": "amorphous insulators on silicon, germanium and other cubic channels", "design": {"channel": "InAs", "host": "Sc", "guest": "Ga", "share": 0.5, "nitrogen": 0}, "what": "one periodic stack of amorphous GaScO₃ and InAs(001), with two interfaces", "formula": "Ga34In48Sc34As40O114", "method": "A stack is periodic, with two abrupt interfaces on InAs(001), and has no native oxide, interlayer, hydrogen or fixed charge. Both of the channel's faces end in In. The insulator has just enough extra anions to take the electrons of the faces' cut bonds. The insulator was melted and quenched between the faces by the learned potential PET-MAD, with every mass set to 25 u, under restraints that keep the channel whole, its back bonds free of anions, the anions apart and the film unpolarised. Then r²SCAN relaxed it for up to about eight steps at one k-point, with the channel's inner planes held, and lined up the two sides by the potentials at their atoms. The insulator's edges are medians over 6 cells of the glass alone, which PET-MAD quenched and r²SCAN relaxed. They are from PBE0 with 1/ε∞ of exact exchange, in one snapshot of PET-MAD's zero-point and 300 K vibrations. The channel's edges are HSE06's at r²SCAN's lattice, with the valence edge raised as spin–orbit coupling raises r²SCAN's. The code is our DFT code, but for the channel's lattice and spin–orbit shift and the glass's ε∞, which are VASP's.", "check_against_measurements": {"summary": "This method failed its check, against internal photoemission from one group on 12 channels and photoemission from seven groups on silicon. Between channels, a change in the insulator's conduction edge over the channel's valence edge was 0.68 eV off (root mean square), where 0.5 was allowed and predicting no change gives 0.70. A change of insulator was 0.69 eV off for electrons, against 0.64, and 0.87 for holes, against 0.92. Without silica, both were about twice as far off as predicting no change. Against internal photoemission, the conduction edges of insulators other than silica lay 0.5 eV too low on silicon, on average, and 0.5 eV too high on germanium. Barriers for holes were 0.7 eV too high on average, and Al₂O₃'s and HfO₂'s on silicon 0.9 to 2.3 eV too high. Nine of the alloy channels weren't compared, SiGe among them. The channel's gap, which the barrier for electrons subtracts, is unchecked, as are the density, the permittivity and the bonds.", "properties": {}}, "caveats": ["The potential feels no long-range field, and it sets where the ions near the interface end up, and so the interface's dipole. Melting eight pairs again in r²SCAN moved their mean barriers by up to 0.7 eV, and the standard errors leave that out.", "A stack has a gap if r²SCAN gives it over 0.3 eV at its one k-point. The others are averaged in, and the mean is unsound if they are the majority.", "By our own rule, a cell is partly crystallised if its cations' strongest Bragg peak is over half a perfect crystal's. Glassy ones have 0.15 to 0.4 of it, and some lie between.", "The hybrid's gaps of these glasses can miss those of real films by about 2 eV either way. Silica's is 9.9 eV against a measured 8.9 (Afanas'ev and Stesmans, 2000)."], "this_stack": {"electron_barrier_ev": 2.563, "hole_barrier_ev": 2.635, "r2scan_gap_at_one_k_point_ev": 1.239}, "mean_of_all_stacks": {"electron_barrier_ev": 2.528, "hole_barrier_ev": 2.666, "percent_with_a_gap": 100.0}, "partly_crystallised": false, "strongest_bragg_peak_of_the_cations": 0.184, "mean_atom_of_the_channel_faces": {"bonds_to_insulator_anions": 2.375, "bonds_to_insulator_cations": 0.562, "bonds_along_the_face": 0.0, "share_with_under_four_bonds": 0.0}, "largest_force_left_ev_angstrom": 0.058, "quench_ps": 14.1, "structure_from_learned_potential": {"lattice_angstrom": [[12.219, 0.0, 0.0], [0.0, 12.219, 0.0], [0.0, 0.0, 33.021]], "sites_fractional": [["In", 0.0452, 0.0338, 0.475], ["In", 0.2801, 0.2693, 0.4717], ["In", 0.0245, 0.5158, 0.4511], ["In", 0.2277, 0.7486, 0.4705], ["In", 0.5376, 0.0209, 0.4636], ["In", 0.7388, 0.2423, 0.4556], ["In", 0.4751, 0.4907, 0.4545], ["In", 0.7442, 0.7452, 0.4807], ["As", 0.1398, 0.3657, 0.4159], ["As", 0.3908, 0.1352, 0.4204], ["As", 0.1241, 0.8856, 0.4208], ["As", 0.37, 0.646, 0.4168], ["As", 0.6226, 0.3807, 0.4134], ["As", 0.892, 0.1246, 0.4219], ["As", 0.6447, 0.8728, 0.4219], ["As", 0.869, 0.6379, 0.4203], ["In", 0.004, 0.2528, 0.3705], ["In", 0.2565, 0.0062, 0.3732], ["In", 0.0003, 0.7558, 0.3721], ["In", 0.2545, 0.5046, 0.3708], ["In", 0.5007, 0.2508, 0.368], ["In", 0.7597, 0.0015, 0.3725], ["In", 0.5077, 0.7593, 0.3716], ["In", 0.757, 0.5096, 0.3703], ["As", 0.125, 0.125, 0.3238], ["As", 0.375, 0.375, 0.3238], ["As", 0.125, 0.625, 0.3238], ["As", 0.375, 0.875, 0.3238], ["As", 0.625, 0.125, 0.3238], ["As", 0.875, 0.375, 0.3238], ["As", 0.625, 0.625, 0.3238], ["As", 0.875, 0.875, 0.3238], ["In", 0.0, 0.0, 0.2775], ["In", 0.25, 0.25, 0.2775], ["In", 0.0, 0.5, 0.2775], ["In", 0.25, 0.75, 0.2775], ["In", 0.5, 0.0, 0.2775], ["In", 0.75, 0.25, 0.2775], ["In", 0.5, 0.5, 0.2775], ["In", 0.75, 0.75, 0.2775], ["As", 0.125, 0.375, 0.2313], ["As", 0.375, 0.125, 0.2313], ["As", 0.125, 0.875, 0.2313], ["As", 0.375, 0.625, 0.2313], ["As", 0.625, 0.375, 0.2313], ["As", 0.875, 0.125, 0.2313], ["As", 0.625, 0.875, 0.2313], ["As", 0.875, 0.625, 0.2313], ["In", 0.0, 0.25, 0.185], ["In", 0.25, 0.0, 0.185], ["In", 0.0, 0.75, 0.185], ["In", 0.25, 0.5, 0.185], ["In", 0.5, 0.25, 0.185], ["In", 0.75, 0.0, 0.185], ["In", 0.5, 0.75, 0.185], ["In", 0.75, 0.5, 0.185], ["As", 0.125, 0.125, 0.1388], ["As", 0.375, 0.375, 0.1388], ["As", 0.125, 0.625, 0.1388], ["As", 0.375, 0.875, 0.1388], ["As", 0.625, 0.125, 0.1388], ["As", 0.875, 0.375, 0.1388], ["As", 0.625, 0.625, 0.1388], ["As", 0.875, 0.875, 0.1388], ["In", 0.0031, 0.9968, 0.0909], ["In", 0.2489, 0.2483, 0.0928], ["In", 0.0032, 0.5006, 0.0916], ["In", 0.2485, 0.7498, 0.0899], ["In", 0.5011, 0.9995, 0.0904], ["In", 0.7464, 0.2498, 0.0934], ["In", 0.4943, 0.5077, 0.0919], ["In", 0.751, 0.746, 0.0919], ["As", 0.1302, 0.374, 0.047], ["As", 0.3736, 0.1269, 0.043], ["As", 0.1328, 0.8814, 0.0391], ["As", 0.3535, 0.608, 0.0427], ["As", 0.631, 0.3866, 0.0477], ["As", 0.8531, 0.1039, 0.0489], ["As", 0.6154, 0.8586, 0.0427], ["As", 0.8811, 0.6293, 0.045], ["In", 0.9802, 0.2486, 0.0173], ["In", 0.2751, 0.9928, 0.9898], ["In", 0.0091, 0.7469, 0.9954], ["In", 0.2326, 0.4842, 0.9843], ["In", 0.4803, 0.2867, 0.0069], ["In", 0.7579, 0.955, 0.9967], ["In", 0.4686, 0.7421, 0.9998], ["In", 0.7818, 0.4798, 0.0005], ["Sc", 0.933, 0.1937, 0.8424], ["O", 0.1304, 0.4284, 0.7476], ["Ga", 0.1115, 0.2847, 0.6405], ["Sc", 0.2403, 0.5124, 0.6202], ["O", 0.363, 0.3744, 0.7485], ["Sc", 0.4358, 0.7563, 0.829], ["Sc", 0.676, 0.8785, 0.7017], ["O", 0.7122, 0.3483, 0.8921], ["Sc", 0.0993, 0.0278, 0.5909], ["Ga", 0.5211, 0.1335, 0.7319], ["Sc", 0.9332, 0.527, 0.6365], ["O", 0.6171, 0.8239, 0.6474], ["O", 0.529, 0.6749, 0.8694], ["O", 0.8084, 0.1236, 0.7445], ["O", 0.505, 0.4959, 0.5176], ["O", 0.7677, 0.3073, 0.5123], ["O", 0.6335, 0.5086, 0.739], ["Sc", 0.3393, 0.522, 0.5306], ["Sc", 0.5016, 0.3514, 0.5613], ["O", 0.6129, 0.2793, 0.7381], ["O", 0.015, 0.0275, 0.7214], ["O", 0.0759, 0.7943, 0.6753], ["Ga", 0.9019, 0.9472, 0.7472], ["Ga", 0.0457, 0.5609, 0.9301], ["Sc", 0.7968, 0.5892, 0.7407], ["Sc", 0.2687, 0.5307, 0.7717], ["Sc", 0.014, 0.9169, 0.8383], ["Sc", 0.8331, 0.4414, 0.5388], ["O", 0.262, 0.5695, 0.9173], ["O", 0.8362, 0.1298, 0.562], ["O", 0.914, 0.7794, 0.8567], ["Ga", 0.0821, 0.6506, 0.6974], ["Sc", 0.6514, 0.6735, 0.9124], ["O", 0.571, 0.3894, 0.649], ["O", 0.8893, 0.1893, 0.8997], ["O", 0.9038, 0.8943, 0.9711], ["O", 0.739, 0.811, 0.9194], ["O", 0.6578, 0.4492, 0.5691], ["O", 0.5448, 0.6134, 0.6093], ["O", 0.8654, 0.0971, 0.6555], ["Ga", 0.4696, 0.5052, 0.6406], ["Ga", 0.992, 0.4543, 0.8517], ["O", 0.1673, 0.8613, 0.6052], ["O", 0.5604, 0.7303, 0.7873], ["O", 0.1878, 0.1698, 0.766], ["O", 0.106, 0.5814, 0.6481], ["Ga", 0.7727, 0.4769, 0.9024], ["O", 0.2757, 0.2503, 0.8966], ["O", 0.7526, 0.6009, 0.8708], ["Sc", 0.614, 0.6005, 0.5509], ["Sc", 0.6765, 0.6601, 0.6475], ["O", 0.9041, 0.0422, 0.8175], ["O", 0.3838, 0.8694, 0.9702], ["O", 0.7003, 0.9686, 0.5732], ["Sc", 0.7399, 0.048, 0.8054], ["O", 0.6422, 0.1331, 0.494], ["O", 0.8406, 0.396, 0.7342], ["O", 0.9362, 0.5416, 0.5756], ["O", 0.2404, 0.3858, 0.8199], ["O", 0.993, 0.2539, 0.7192], ["Ga", 0.1383, 0.7968, 0.7724], ["Ga", 0.0015, 0.4117, 0.7155], ["O", 0.3996, 0.0443, 0.744], ["O", 0.2813, 0.0142, 0.9223], ["O", 0.9795, 0.4604, 0.5083], ["O", 0.8422, 0.8225, 0.5248], ["O", 0.7083, 0.7168, 0.587], ["O", 0.5854, 0.7305, 0.5101], ["O", 0.1505, 0.0409, 0.843], ["Ga", 0.6897, 0.8021, 0.7952], ["Sc", 0.4171, 0.5947, 0.9042], ["O", 0.1124, 0.6304, 0.4883], ["Ga", 0.333, 0.3168, 0.697], ["Sc", 0.8608, 0.6936, 0.565], ["O", 0.3102, 0.6728, 0.6161], ["O", 0.1411, 0.8003, 0.8292], ["Sc", 0.2847, 0.0093, 0.5212], ["O", 0.4047, 0.9261, 0.8221], ["Sc", 0.213, 0.4165, 0.887], ["O", 0.5082, 0.6309, 0.6787], ["Ga", 0.3803, 0.8954, 0.9143], ["O", 0.1174, 0.0186, 0.6561], ["O", 0.2477, 0.0909, 0.5732], ["O", 0.3047, 0.6329, 0.8229], ["O", 0.3657, 0.3725, 0.9698], ["O", 0.5097, 0.9597, 0.8973], ["O", 0.4345, 0.941, 0.5057], ["O", 0.8885, 0.3582, 0.9795], ["Sc", 0.9176, 0.0601, 0.937], ["O", 0.1989, 0.1124, 0.4861], ["O", 0.3192, 0.4407, 0.4778], ["Sc", 0.2046, 0.6866, 0.8652], ["Ga", 0.7586, 0.1272, 0.6921], ["Sc", 0.4403, 0.7502, 0.6375], ["O", 0.3498, 0.1384, 0.8319], ["O", 0.5792, 0.1206, 0.789], ["Ga", 0.6387, 0.266, 0.7941], ["Ga", 0.1047, 0.15, 0.719], ["O", 0.0165, 0.0095, 0.5362], ["O", 0.0404, 0.1806, 0.6096], ["Ga", 0.0562, 0.57, 0.5386], ["O", 0.7188, 0.5472, 0.9479], ["Ga", 0.0187, 0.7803, 0.6199], ["O", 0.222, 0.8626, 0.5219], ["Ga", 0.5369, 0.6734, 0.7333], ["Ga", 0.5002, 0.4432, 0.7583], ["O", 0.7712, 0.5975, 0.5227], ["Ga", 0.8594, 0.6528, 0.8359], ["O", 0.341, 0.4481, 0.6661], ["Sc", 0.5473, 0.216, 0.6421], ["O", 0.0224, 0.1697, 0.9622], ["Ga", 0.1938, 0.8887, 0.66], ["O", 0.3622, 0.2761, 0.5305], ["Ga", 0.7063, 0.3904, 0.6169], ["O", 0.5323, 0.3685, 0.807], ["Sc", 0.6716, 0.9494, 0.8953], ["Sc", 0.217, 0.7393, 0.5675], ["O", 0.7904, 0.6907, 0.7876], ["O", 0.424, 0.5774, 0.756], ["O", 0.8939, 0.6929, 0.6294], ["Sc", 0.3972, 0.307, 0.8369], ["Ga", 0.2457, 0.1084, 0.8784], ["O", 0.2055, 0.3418, 0.6028], ["O", 0.1994, 0.2398, 0.6842], ["O", 0.1011, 0.598, 0.9814], ["O", 0.681, 0.901, 0.8364], ["Ga", 0.7086, 0.1851, 0.5417], ["Sc", 0.9828, 0.3096, 0.9293], ["O", 0.1633, 0.6636, 0.7452], ["Ga", 0.46, 0.801, 0.5265], ["Sc", 0.8599, 0.962, 0.5588], ["Ga", 0.3828, 0.9036, 0.7246], ["O", 0.0499, 0.3226, 0.8695], ["O", 0.3359, 0.8657, 0.6724], ["O", 0.9943, 0.2866, 0.7972], ["Sc", 0.497, 0.0569, 0.8434], ["Sc", 0.6525, 0.2109, 0.9062], ["O", 0.0112, 0.3877, 0.6585], ["O", 0.9975, 0.8593, 0.7764], ["O", 0.5115, 0.6548, 0.9485], ["O", 0.6201, 0.0606, 0.6941], ["Ga", 0.2954, 0.2353, 0.5794], ["O", 0.5009, 0.2215, 0.8742], ["O", 0.7038, 0.704, 0.7103], ["O", 0.3482, 0.6926, 0.5234], ["O", 0.5136, 0.8305, 0.721], ["O", 0.7244, 0.256, 0.6614], ["O", 0.4816, 0.8266, 0.5819], ["O", 0.9638, 0.9511, 0.8967], ["O", 0.3956, 0.4222, 0.8845], ["O", 0.9527, 0.5696, 0.709], ["O", 0.7595, 0.5043, 0.6557], ["Sc", 0.8809, 0.2083, 0.6116], ["O", 0.7422, 0.0482, 0.942], ["Ga", 0.1438, 0.3094, 0.7842], ["O", 0.7829, 0.2404, 0.8085], ["O", 0.5332, 0.2382, 0.95], ["O", 0.2488, 0.8914, 0.7548], ["Ga", 0.895, 0.817, 0.9129], ["O", 0.9538, 0.9225, 0.6111], ["O", 0.1943, 0.5556, 0.5614], ["Ga", 0.9618, 0.9841, 0.6675], ["O", 0.8472, 0.9087, 0.6952], ["O", 0.4464, 0.2154, 0.6907], ["O", 0.339, 0.7699, 0.8873], ["O", 0.9246, 0.4707, 0.9059], ["Ga", 0.6316, 0.8526, 0.5917], ["Sc", 0.6948, 0.3856, 0.7019], ["O", 0.4267, 0.2429, 0.6062], ["O", 0.6264, 0.2415, 0.5837], ["O", 0.9791, 0.7043, 0.9338], ["Sc", 0.2785, 0.0294, 0.7927], ["Ga", 0.8805, 0.2563, 0.7591], ["O", 0.1192, 0.4126, 0.9392], ["O", 0.8449, 0.3626, 0.5968], ["O", 0.7446, 0.917, 0.7621], ["O", 0.0442, 0.7208, 0.566], ["O", 0.0988, 0.5525, 0.8724], ["O", 0.9213, 0.5294, 0.8137], ["Ga", 0.4151, 0.2982, 0.9208], ["O", 0.6708, 0.0927, 0.8623], ["O", 0.397, 0.4641, 0.5866]]}, "structure_after_r2scan": {"lattice_angstrom": [[12.219, 0.0, 0.0], [0.0, 12.219, 0.0], [0.0, 0.0, 33.021]], "sites_fractional": [["In", 0.0443, 0.031, 0.4752], ["In", 0.2775, 0.2677, 0.4714], ["In", 0.0221, 0.5153, 0.4506], ["In", 0.225, 0.747, 0.4702], ["In", 0.5361, 0.0191, 0.4635], ["In", 0.7367, 0.2398, 0.4554], ["In", 0.4729, 0.4917, 0.4543], ["In", 0.7426, 0.7429, 0.4811], ["As", 0.1378, 0.3652, 0.4158], ["As", 0.39, 0.1342, 0.4203], ["As", 0.1221, 0.8844, 0.4204], ["As", 0.3683, 0.6465, 0.4165], ["As", 0.6217, 0.3808, 0.414], ["As", 0.8907, 0.1226, 0.4219], ["As", 0.6441, 0.8717, 0.4218], ["As", 0.867, 0.6375, 0.42], ["In", 0.0023, 0.2519, 0.3708], ["In", 0.2557, 0.005, 0.3737], ["In", 0.9994, 0.755, 0.3722], ["In", 0.254, 0.5041, 0.3712], ["In", 0.5011, 0.251, 0.3685], ["In", 0.7584, 0.0014, 0.3727], ["In", 0.5073, 0.759, 0.3718], ["In", 0.7562, 0.5081, 0.3704], ["As", 0.125, 0.125, 0.3238], ["As", 0.375, 0.375, 0.3238], ["As", 0.125, 0.625, 0.3238], ["As", 0.375, 0.875, 0.3238], ["As", 0.625, 0.125, 0.3238], ["As", 0.875, 0.375, 0.3238], ["As", 0.625, 0.625, 0.3238], ["As", 0.875, 0.875, 0.3238], ["In", 0.0, 0.0, 0.2775], ["In", 0.25, 0.25, 0.2775], ["In", 0.0, 0.5, 0.2775], ["In", 0.25, 0.75, 0.2775], ["In", 0.5, 0.0, 0.2775], ["In", 0.75, 0.25, 0.2775], ["In", 0.5, 0.5, 0.2775], ["In", 0.75, 0.75, 0.2775], ["As", 0.125, 0.375, 0.2313], ["As", 0.375, 0.125, 0.2313], ["As", 0.125, 0.875, 0.2313], ["As", 0.375, 0.625, 0.2313], ["As", 0.625, 0.375, 0.2313], ["As", 0.875, 0.125, 0.2313], ["As", 0.625, 0.875, 0.2313], ["As", 0.875, 0.625, 0.2313], ["In", 0.0, 0.25, 0.185], ["In", 0.25, 0.0, 0.185], ["In", 0.0, 0.75, 0.185], ["In", 0.25, 0.5, 0.185], ["In", 0.5, 0.25, 0.185], ["In", 0.75, 0.0, 0.185], ["In", 0.5, 0.75, 0.185], ["In", 0.75, 0.5, 0.185], ["As", 0.125, 0.125, 0.1388], ["As", 0.375, 0.375, 0.1388], ["As", 0.125, 0.625, 0.1388], ["As", 0.375, 0.875, 0.1388], ["As", 0.625, 0.125, 0.1388], ["As", 0.875, 0.375, 0.1388], ["As", 0.625, 0.625, 0.1388], ["As", 0.875, 0.875, 0.1388], ["In", 0.0031, 0.9964, 0.0905], ["In", 0.2493, 0.2478, 0.0923], ["In", 0.0035, 0.4999, 0.0914], ["In", 0.2483, 0.7498, 0.0893], ["In", 0.5007, 0.9991, 0.0901], ["In", 0.7459, 0.2498, 0.0931], ["In", 0.4944, 0.5075, 0.0917], ["In", 0.7502, 0.7463, 0.0914], ["As", 0.1294, 0.3727, 0.0462], ["As", 0.3728, 0.1248, 0.0421], ["As", 0.1316, 0.8802, 0.0381], ["As", 0.3495, 0.6031, 0.0426], ["As", 0.6297, 0.3855, 0.0471], ["As", 0.8507, 0.1017, 0.0487], ["As", 0.6123, 0.8561, 0.0419], ["As", 0.8796, 0.6273, 0.0446], ["In", 0.9797, 0.245, 0.0168], ["In", 0.2739, 0.9907, 0.9887], ["In", 0.0067, 0.7439, 0.9946], ["In", 0.2297, 0.4805, 0.9827], ["In", 0.4786, 0.2857, 0.0061], ["In", 0.7565, 0.9525, 0.9964], ["In", 0.4647, 0.7374, 0.9994], ["In", 0.7809, 0.4771, 0.0], ["Sc", 0.9276, 0.1887, 0.842], ["O", 0.126, 0.4248, 0.7474], ["Ga", 0.108, 0.2814, 0.6403], ["Sc", 0.2362, 0.5092, 0.6197], ["O", 0.36, 0.3751, 0.7475], ["Sc", 0.4311, 0.752, 0.8284], ["Sc", 0.6724, 0.8756, 0.7016], ["O", 0.7106, 0.344, 0.892], ["Sc", 0.0966, 0.0266, 0.5904], ["Ga", 0.5186, 0.129, 0.7312], ["Sc", 0.9283, 0.5226, 0.6361], ["O", 0.6138, 0.8207, 0.647], ["O", 0.5246, 0.6703, 0.8688], ["O", 0.8085, 0.1155, 0.7439], ["O", 0.5007, 0.4935, 0.5173], ["O", 0.7671, 0.3038, 0.5119], ["O", 0.6293, 0.501, 0.7384], ["Sc", 0.3349, 0.5187, 0.5298], ["Sc", 0.4972, 0.3499, 0.5609], ["O", 0.6143, 0.2686, 0.7365], ["O", 0.0142, 0.0243, 0.721], ["O", 0.0747, 0.7884, 0.6737], ["Ga", 0.8981, 0.9493, 0.7472], ["Ga", 0.0416, 0.5573, 0.9295], ["Sc", 0.791, 0.5842, 0.7398], ["Sc", 0.2633, 0.5283, 0.7713], ["Sc", 0.0103, 0.9119, 0.8376], ["Sc", 0.8297, 0.4396, 0.5383], ["O", 0.2585, 0.5657, 0.9168], ["O", 0.8315, 0.1282, 0.5636], ["O", 0.9089, 0.7744, 0.8559], ["Ga", 0.0773, 0.646, 0.6969], ["Sc", 0.6471, 0.6699, 0.9119], ["O", 0.5672, 0.3866, 0.6481], ["O", 0.8863, 0.1842, 0.8995], ["O", 0.9006, 0.8898, 0.9706], ["O", 0.7354, 0.807, 0.9189], ["O", 0.6543, 0.4484, 0.5682], ["O", 0.5401, 0.6107, 0.609], ["O", 0.8628, 0.0942, 0.6554], ["Ga", 0.4654, 0.5023, 0.64], ["Ga", 0.9883, 0.4498, 0.8517], ["O", 0.1659, 0.8608, 0.6039], ["O", 0.5566, 0.7275, 0.7868], ["O", 0.1856, 0.1665, 0.7657], ["O", 0.1024, 0.5728, 0.6486], ["Ga", 0.7692, 0.4735, 0.9021], ["O", 0.2731, 0.246, 0.8958], ["O", 0.7479, 0.5967, 0.8704], ["Sc", 0.6101, 0.5988, 0.5505], ["Sc", 0.6698, 0.6557, 0.6477], ["O", 0.8993, 0.037, 0.8169], ["O", 0.3798, 0.8647, 0.9696], ["O", 0.6967, 0.9629, 0.5717], ["Sc", 0.7344, 0.0422, 0.8053], ["O", 0.6404, 0.1315, 0.4937], ["O", 0.8365, 0.3899, 0.7334], ["O", 0.9329, 0.5387, 0.575], ["O", 0.2362, 0.3802, 0.8197], ["O", 0.9911, 0.2499, 0.7193], ["Ga", 0.1332, 0.7939, 0.7717], ["Ga", 0.9969, 0.4071, 0.7149], ["O", 0.3966, 0.0412, 0.7435], ["O", 0.2785, 0.0096, 0.9211], ["O", 0.9764, 0.4597, 0.5073], ["O", 0.8411, 0.8199, 0.525], ["O", 0.7048, 0.7126, 0.587], ["O", 0.5828, 0.728, 0.5092], ["O", 0.1473, 0.0357, 0.8422], ["Ga", 0.6865, 0.7975, 0.7952], ["Sc", 0.4137, 0.59, 0.9034], ["O", 0.1099, 0.6286, 0.4878], ["Ga", 0.3299, 0.3147, 0.6967], ["Sc", 0.8572, 0.6911, 0.5648], ["O", 0.3058, 0.6701, 0.6156], ["O", 0.137, 0.7948, 0.8283], ["Sc", 0.2833, 0.0072, 0.5204], ["O", 0.4009, 0.9223, 0.8218], ["Sc", 0.2097, 0.411, 0.8865], ["O", 0.5036, 0.6285, 0.6783], ["Ga", 0.3773, 0.89, 0.9137], ["O", 0.1139, 0.0145, 0.6553], ["O", 0.2443, 0.0898, 0.5722], ["O", 0.3008, 0.628, 0.8226], ["O", 0.3631, 0.3688, 0.9688], ["O", 0.5061, 0.9544, 0.8969], ["O", 0.432, 0.9378, 0.5047], ["O", 0.8864, 0.3541, 0.9794], ["Sc", 0.915, 0.056, 0.9367], ["O", 0.1974, 0.1093, 0.485], ["O", 0.3166, 0.4392, 0.4762], ["Sc", 0.2004, 0.682, 0.8648], ["Ga", 0.7546, 0.1224, 0.6918], ["Sc", 0.4358, 0.7477, 0.6369], ["O", 0.346, 0.1336, 0.8316], ["O", 0.5748, 0.1159, 0.7889], ["Ga", 0.6351, 0.2611, 0.7927], ["Ga", 0.103, 0.1467, 0.7186], ["O", 0.0124, 0.0091, 0.5361], ["O", 0.0369, 0.1776, 0.6093], ["Ga", 0.0531, 0.5678, 0.5382], ["O", 0.7163, 0.5442, 0.9477], ["Ga", 0.0153, 0.7777, 0.6191], ["O", 0.2183, 0.8619, 0.521], ["Ga", 0.5312, 0.6741, 0.7328], ["Ga", 0.4955, 0.4452, 0.7586], ["O", 0.7679, 0.5955, 0.522], ["Ga", 0.8548, 0.6474, 0.8351], ["O", 0.3379, 0.4449, 0.6653], ["Sc", 0.5424, 0.2144, 0.6414], ["O", 0.0204, 0.1661, 0.9618], ["Ga", 0.1909, 0.885, 0.6589], ["O", 0.3569, 0.278, 0.5301], ["Ga", 0.7012, 0.3878, 0.6158], ["O", 0.5275, 0.3623, 0.8052], ["Sc", 0.6685, 0.946, 0.8952], ["Sc", 0.2144, 0.7378, 0.5668], ["O", 0.7856, 0.6848, 0.7869], ["O", 0.4192, 0.5781, 0.7557], ["O", 0.8927, 0.6888, 0.6288], ["Sc", 0.3927, 0.3022, 0.8361], ["Ga", 0.2422, 0.1042, 0.8776], ["O", 0.201, 0.3398, 0.6025], ["O", 0.1968, 0.2377, 0.6838], ["O", 0.098, 0.5942, 0.9805], ["O", 0.6757, 0.897, 0.8362], ["Ga", 0.7066, 0.1839, 0.5418], ["Sc", 0.9794, 0.305, 0.9289], ["O", 0.1589, 0.66, 0.7448], ["Ga", 0.4572, 0.7979, 0.5256], ["Sc", 0.857, 0.9611, 0.5588], ["Ga", 0.3782, 0.9012, 0.7239], ["O", 0.0452, 0.3178, 0.8691], ["O", 0.3328, 0.8622, 0.6717], ["O", 0.9904, 0.2807, 0.797], ["Sc", 0.4934, 0.0524, 0.8431], ["Sc", 0.6497, 0.2066, 0.9057], ["O", 0.003, 0.3808, 0.6577], ["O", 0.9936, 0.858, 0.7756], ["O", 0.5073, 0.651, 0.9479], ["O", 0.6176, 0.0537, 0.6941], ["Ga", 0.2908, 0.2342, 0.5789], ["O", 0.4977, 0.2178, 0.8736], ["O", 0.6973, 0.6996, 0.7101], ["O", 0.3449, 0.6903, 0.5226], ["O", 0.5092, 0.8287, 0.7203], ["O", 0.7205, 0.251, 0.6604], ["O", 0.4786, 0.8227, 0.5811], ["O", 0.959, 0.9467, 0.8959], ["O", 0.3921, 0.4178, 0.8835], ["O", 0.9477, 0.5648, 0.7085], ["O", 0.7549, 0.5012, 0.6553], ["Sc", 0.8776, 0.2089, 0.6128], ["O", 0.7393, 0.0446, 0.9416], ["Ga", 0.1394, 0.3056, 0.7838], ["O", 0.7787, 0.2346, 0.8076], ["O", 0.5311, 0.2361, 0.9495], ["O", 0.2456, 0.8871, 0.7545], ["Ga", 0.8912, 0.8127, 0.9122], ["O", 0.9497, 0.919, 0.6107], ["O", 0.191, 0.552, 0.5608], ["Ga", 0.9588, 0.9813, 0.6675], ["O", 0.8441, 0.9066, 0.6953], ["O", 0.443, 0.2127, 0.6902], ["O", 0.3354, 0.7656, 0.8863], ["O", 0.9212, 0.4675, 0.9059], ["Ga", 0.6285, 0.8485, 0.5915], ["Sc", 0.6913, 0.3797, 0.7012], ["O", 0.4228, 0.2413, 0.6051], ["O", 0.6228, 0.2417, 0.5831], ["O", 0.9776, 0.7016, 0.9327], ["Sc", 0.2749, 0.0252, 0.7923], ["Ga", 0.8773, 0.2507, 0.7587], ["O", 0.1161, 0.4082, 0.9385], ["O", 0.8401, 0.3615, 0.5961], ["O", 0.7396, 0.9122, 0.762], ["O", 0.0427, 0.7176, 0.5657], ["O", 0.0955, 0.5474, 0.8718], ["O", 0.9163, 0.5231, 0.8138], ["Ga", 0.4127, 0.294, 0.9199], ["O", 0.6668, 0.088, 0.862], ["O", 0.3931, 0.4623, 0.5861]]}, "definitions": "The barrier for holes is the channel's valence edge less the insulator's, and that for electrons is the insulator's conduction edge less the channel's. By our own rule, the glass's valence edge passes over one filled level for every 20 anions, which in oxides usually puts it 0.2 to 0.7 eV under the highest, and with nitrogen can put it further. Its conduction edge passes over up to as many empty levels that are spread over fewer than ten atoms.", "run_times": ["r²SCAN and HSE06 on the channel's crystal in our DFT code (8 atoms): 52 s on 16 vCPUs (AMD EPYC).", "melt, quench and vibrations of the glass with PET-MAD, 6 runs (115 atoms): 1,742 to 2,979 s each on 4 vCPUs (AMD EPYC, Intel Xeon).", "r²SCAN relaxation of the glass in our DFT code, 6 runs (115 atoms): 110 to 466 s each on 16 vCPUs (AMD EPYC, Intel Xeon).", "levels of the glass in our DFT code, once with HSE06 and twice with dielectric-dependent PBE0, 6 runs (115 atoms): 327 to 579 s each on 16 vCPUs (AMD EPYC).", "melt and quench of the insulator on the channel with PET-MAD, 10 runs (270 atoms): 795 to 1,734 s each on 16 vCPUs (AMD EPYC, Intel Xeon).", "r²SCAN relaxation of the stack in our DFT code, 10 runs (270 atoms): 288 to 1,091 s each on 16 vCPUs (AMD EPYC, Intel Xeon)."]}